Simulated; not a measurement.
{"material": "amorphous Ta₅₄Mg₃₇Hf₉ oxide", "family": "amorphous high-κ oxides", "design": {"base": "Ta", "second": "Hf", "second_percent": 9, "third": "Mg", "third_percent": 37, "fourth": null, "fourth_percent": 0, "nitrogen": 0}, "nominal_atomic_percent": {"Hf": 3.1, "Mg": 12.76, "O": 65.52, "Ta": 18.62}, "method": "One cell of this glass, which learned potentials quenched from the melt and DFT then relaxed. One cell's values scatter about the glass's. Springs kept the hot anions from pairing. So fast a quench leaves more disorder than a real glass has, and the composition may really crystallise or unmix. VASP then calculated the cells in r²SCAN+rVV10 at one k-point, without spin. A learned potential proposes how the ions follow a strain or a field, and directions in which it slides are pinned. That can leave one cell's modulus a fifth too high. The moduli are Voigt's averages, an upper bound. Neighbours are counted within 1.32 times the cation's usual distance to its three nearest anions, and their means are over the cations. The mean bond length averages each kind of bond's median. The formation energy is from the elements' crystals and molecules, with no correction. The electrons' responses are plain r²SCAN's. The spectrum is of independent electrons on a finer mesh, with the empty bands raised by HSE06's shift. Tauc's line is fitted where α is 30,000 to 200,000 per cm, and no gap is given where it ends well below the cells' lowest transitions. The index is at 633 nm, from ε∞ in a finite field, with that spectrum's dispersion.", "check_against_measurements": {"summary": "Against measurements on dense films and bulk glasses of oxides and oxynitrides, this method's mean error, and its root-mean-square error in a change, were: density 1% low and 5% (45 cases); Young's modulus 18% low and 21% (29 cases); index 1% high and 3% (34 cases); dielectric constant κ 3% low and 37% (76 cases); Tauc gap 13% low and 23% (31 cases, and 1 with no value). Over amorphous materials of all sorts, they were 1% high and 2% for 50 bond lengths, and 1% high and 13% for 53 coordination numbers. No formation energy or thermal conductivity was compared.", "properties": {"density": {"bar": "met", "least_change_taken_as_resolved": "12%"}, "Young's modulus": {"bar": "missed, with an error in a change of 21% (23% among films), against a bar of 11% and 64% for predicting no change", "least_change_taken_as_resolved": "26%"}, "refractive index": {"bar": "missed, with an error in a change of 4.1% among films, against a bar of 3.5% and 19% for predicting no change", "least_change_taken_as_resolved": "7%"}, "dielectric constant κ": {"bar": "missed, with an error in a change of 37% (45% among films), against a bar of 15% and 90% for predicting no change", "least_change_taken_as_resolved": "57%"}, "Tauc gap": {"bar": "missed, with an error in a change of 23%, against a bar of 9% and 39% for predicting no change", "least_change_taken_as_resolved": "26%"}, "mean bond length": {"bar": "missed, with an error in a change of 2.7% among films, against a bar of 2% and 22% for predicting no change", "least_change_taken_as_resolved": "4%"}, "mean coordination number": {"bar": "missed, with an error in a change of 13% (15% among films), against a bar of 10% and 69% for predicting no change", "least_change_taken_as_resolved": "17%"}}}, "atoms_in_the_cell": {"Hf": 3, "Mg": 13, "O": 64, "Ta": 18}, "density_g_per_cm3": 6.848, "youngs_modulus_gpa": 91.121, "mean_coordination": 5.412, "mean_bond_length_angstrom": 1.997, "formation_energy_ev_per_atom": -3.068, "static_dielectric_constant": 17.419, "refractive_index": 1.996, "tauc_gap_ev": 4.621, "bulk_modulus_gpa": 84.832, "shear_modulus_gpa": 34.49, "electronic_dielectric_constant": 3.843, "hse06_gap_between_levels_at_gamma_ev": 4.627, "failures": [], "structure_from_the_learned_potential": {"cubic_cell_side_angstrom": 10.81, "positions_angstrom": {"Hf": [[7.547, 6.288, 2.777], [5.821, 8.931, 4.148], [5.103, 5.246, 4.534]], "Mg": [[4.584, 9.757, 10.275], [10.277, 5.695, 3.779], [7.528, 10.238, 9.879], [7.334, 5.439, 7.179], [10.609, 7.861, 1.21], [3.733, 2.042, 4.301], [6.215, 3.948, 1.12], [9.189, 0.655, 5.864], [9.509, 5.377, 0.28], [5.047, 1.861, 9.444], [2.531, 9.914, 3.063], [2.185, 4.594, 3.103], [7.714, 9.215, 1.697]], "O": [[3.156, 6.34, 9.116], [2.654, 7.208, 6.521], [7.698, 9.165, 8.173], [4.111, 0.525, 2.755], [3.787, 8.322, 0.532], [2.396, 5.707, 1.162], [9.743, 3.78, 9.669], [6.466, 10.708, 0.793], [6.667, 2.867, 10.18], [2.976, 1.397, 6.063], [5.415, 7.698, 9.296], [6.386, 7.58, 1.571], [7.352, 2.377, 2.236], [8.531, 7.01, 6.95], [10.217, 0.863, 3.272], [9.564, 1.994, 1.116], [4.019, 8.601, 3.261], [7.584, 5.369, 0.785], [10.144, 7.026, 10.248], [6.606, 4.297, 5.677], [1.68, 0.383, 1.823], [6.818, 10.469, 3.31], [9.439, 9.602, 5.678], [3.817, 3.793, 5.428], [3.626, 5.911, 3.329], [2.536, 3.192, 0.28], [1.808, 10.352, 7.815], [4.888, 10.236, 5.537], [1.249, 4.876, 9.656], [1.69, 2.342, 8.139], [10.119, 9.488, 8.865], [2.099, 4.631, 7.191], [5.161, 2.25, 7.23], [4.924, 2.47, 1.37], [9.711, 9.69, 1.275], [10.484, 4.799, 6.994], [2.074, 9.827, 4.936], [5.784, 10.787, 8.954], [3.729, 0.709, 10.579], [2.604, 2.745, 2.915], [6.844, 8.659, 5.88], [4.998, 5.388, 0.082], [9.617, 6.417, 2.053], [0.54, 0.791, 10.33], [7.792, 6.195, 9.129], [0.1, 7.242, 7.737], [6.204, 4.727, 2.976], [10.651, 7.298, 5.097], [3.936, 3.602, 8.942], [7.257, 0.63, 6.587], [5.707, 1.977, 4.327], [7.997, 8.303, 3.49], [8.402, 2.204, 4.879], [10.217, 1.411, 7.367], [7.845, 8.384, 10.551], [8.505, 5.993, 4.509], [4.263, 9.145, 7.578], [1.539, 8.213, 2.194], [5.289, 6.089, 6.894], [1.193, 5.282, 4.633], [5.977, 6.951, 4.225], [10.101, 3.888, 3.027], [8.701, 0.89, 9.453], [7.783, 3.219, 7.579]], "Ta": [[3.094, 1.734, 1.28], [6.305, 9.953, 7.245], [3.193, 4.904, 10.39], [8.25, 2.648, 9.274], [9.307, 7.7, 8.686], [5.984, 1.013, 2.272], [3.048, 10.326, 6.33], [0.977, 6.237, 6.279], [6.619, 6.86, 10.548], [0.52, 3.854, 8.36], [3.303, 3.105, 7.167], [10.636, 0.488, 1.332], [6.618, 2.456, 5.897], [8.806, 7.934, 5.272], [0.22, 0.252, 8.568], [9.107, 2.395, 3.074], [4.133, 7.185, 7.798], [3.193, 7.38, 1.979]]}}, "structure_relaxed_by_dft": {"cubic_cell_side_angstrom": 10.756, "positions_angstrom": {"Hf": [[7.503, 6.262, 2.8], [5.777, 8.881, 4.146], [5.032, 5.226, 4.506]], "Mg": [[4.313, 9.62, 9.872], [10.241, 5.726, 3.771], [7.478, 10.162, 9.881], [7.307, 5.43, 7.092], [10.584, 7.776, 1.173], [3.707, 1.997, 4.27], [6.172, 3.935, 1.093], [9.216, 0.777, 5.893], [9.454, 5.295, 0.295], [5.054, 1.854, 9.485], [2.547, 9.806, 3.056], [2.131, 4.555, 3.032], [7.706, 9.164, 1.715]], "O": [[3.078, 6.312, 9.03], [2.661, 7.266, 6.435], [7.668, 9.13, 8.157], [4.13, 0.506, 2.725], [3.744, 8.282, 0.437], [2.282, 5.678, 1.108], [9.655, 3.769, 9.599], [6.67, 10.744, 0.86], [6.738, 2.829, 10.1], [2.975, 1.342, 6.022], [5.394, 7.665, 9.203], [6.337, 7.567, 1.59], [7.349, 2.457, 2.266], [8.503, 6.998, 6.924], [10.207, 0.879, 3.32], [9.551, 1.939, 1.129], [4.012, 8.521, 3.208], [7.527, 5.349, 0.786], [10.108, 6.909, 10.193], [6.571, 4.295, 5.596], [1.706, 0.314, 1.847], [6.787, 10.423, 3.363], [9.442, 9.646, 5.775], [3.806, 3.734, 5.367], [3.61, 5.845, 3.229], [2.526, 3.132, 0.273], [1.556, 10.358, 7.703], [4.807, 10.067, 5.611], [1.221, 4.71, 9.542], [1.769, 2.29, 8.08], [10.083, 9.396, 8.966], [2.072, 4.578, 7.107], [5.162, 2.194, 7.179], [4.947, 2.384, 1.239], [9.689, 9.581, 1.325], [10.409, 4.785, 6.877], [1.997, 9.767, 4.885], [5.791, 0.009, 8.946], [3.664, 0.645, 10.459], [2.614, 2.711, 2.863], [6.848, 8.66, 5.864], [4.915, 5.385, 0.09], [9.541, 6.395, 2.046], [0.608, 0.754, 10.348], [7.716, 6.17, 9.072], [0.114, 7.218, 7.703], [6.145, 4.711, 2.951], [10.624, 7.324, 5.071], [3.969, 3.594, 8.896], [7.287, 0.658, 6.591], [5.689, 1.952, 4.281], [7.981, 8.287, 3.504], [8.405, 2.244, 4.864], [10.104, 1.785, 7.55], [7.828, 8.303, 10.514], [8.474, 5.997, 4.528], [4.069, 9.18, 7.758], [1.543, 8.153, 2.161], [5.229, 6.048, 6.83], [1.219, 5.31, 4.58], [5.956, 6.919, 4.235], [10.127, 3.924, 2.963], [8.758, 0.784, 9.394], [7.715, 3.258, 7.493]], "Ta": [[3.101, 1.654, 1.248], [6.282, 9.948, 7.227], [3.085, 4.841, 10.299], [8.272, 2.58, 9.127], [9.234, 7.639, 8.68], [6.021, 1.039, 2.297], [2.911, 10.227, 6.338], [0.991, 6.242, 6.253], [6.546, 6.806, 10.52], [0.461, 3.726, 8.183], [3.317, 3.061, 7.132], [10.605, 0.425, 1.428], [6.598, 2.466, 5.856], [8.792, 7.98, 5.28], [0.058, 0.301, 8.656], [9.11, 2.439, 3.052], [4.094, 7.16, 7.763], [3.193, 7.319, 1.898]]}}, "run_times": ["melt and quench on the learned potential PET-MAD-S 1.6, 6 runs (96 to 98 atoms): 4,816 to 7,177 s each on 4 vCPUs (AMD EPYC).", "r²SCAN+rVV10 relaxation in VASP, 6 runs (96 to 98 atoms): 279 to 1,272 s each on 16 vCPUs (AMD EPYC, Intel Xeon).", "r²SCAN response to a field in VASP, 4 runs (96 to 98 atoms): 953 to 1,826 s each on 16 vCPUs (AMD EPYC, Intel Xeon).", "r²SCAN+rVV10 force constants in VASP, 4 runs (96 to 98 atoms): 474 to 863 s each on 16 vCPUs (AMD EPYC, Intel Xeon).", "r²SCAN+rVV10 elastic constants in VASP, 6 runs (96 to 98 atoms): 735 to 1,141 s each on 16 vCPUs (AMD EPYC, Intel Xeon).", "HSE06 levels in VASP, 4 runs (96 to 98 atoms): 103 to 222 s each on 16 vCPUs (AMD EPYC).", "r²SCAN optical spectrum in VASP, 4 runs (96 to 98 atoms): 419 to 1,370 s each on 16 vCPUs (AMD EPYC, Intel Xeon)."]}